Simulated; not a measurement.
{"formula": "NaCuZrS3", "space_group": "Cmcm", "property": "point defect", "of": {"defect": "Cu on Na's site"}, "method": {"name": "r²SCAN supercell at one k-point, searched from several starting structures in PBEsol, corrected for its size, and set against HSE06's band edges", "program": "VASP 6.6.1, with our DFT code for the band edges and the permittivity, and pydefect 0.10.1 for the correction"}, "notes": ["Charges from +2 to −2 were calculated, in a supercell of 60 atoms whose images lie 9.8 Å apart. There, at one mean-value k-point, away from Γ, VASP relaxed 16 defect structures with PBEsol, and then, with r²SCAN, the best at each charge that the defect held. A relaxation stops, often at its first step in the second functional, once it is predicted to gain under 4 meV more in the first or 8 meV in the second, and that gain is counted. One that runs out of steps may have up to 50 meV left. The size correction (after Kumagai and Oba) uses a static permittivity of 10 to 69 by axis.", "Where Cu has a partly filled d or f shell, its levels are less sure, since r²SCAN misplaces such a shell.", "The remaining notes are on the crystal's structure and ground state.", "r²SCAN puts Cu's and Ag's filled d levels too high, so such a compound's gap is typically 0.6 to 1.1 eV too narrow, and can close."], "caution": "Some of these results are doubtful; see the notes after them.", "values": {"host_band_gap_eV": 1.4, "stable_charges": [0], "transition_levels": [], "formation_energy_with_fermi_level_at_valence_band_top_eV": {"0": 0.17}, "formation_energy_with_fermi_level_in_mid_gap_eV": 0.17, "growth_for_these_energies": {"favours_the_defect": "most", "chemical_potentials_from_elements_at_0_K_eV": {"Cu": -0.02, "Na": -2.29}, "in_equilibrium_with": ["solid Cu₂ZrS₃ (structure by analogy)"]}, "opposite_growth": {"chemical_potentials_from_elements_at_0_K_eV": {"Cu": 0.0, "Na": -1.83}, "in_equilibrium_with": ["solid Na₂ZrS₃ from the Materials Project"], "adds_to_formation_energy_eV": 0.44}}, "structure": {"cell": {"a": 3.704, "b": 12.969, "c": 9.782}, "sites": [["Na", "4c", 0, 0.2501, 0.25], ["Cu", "4c", 0, 0.5302, 0.25], ["Zr", "4a", 0, 0, 0], ["S", "4c", 0, 0.9229, 0.25], ["S", "8f", 0, 0.3693, 0.5604]], "relaxed_in": "r²SCAN", "starting_structure": "a calculated one from the Materials Project"}, "ground_state": {"method": "r²SCAN", "program": "our DFT code", "energy_above_hull_meV_per_atom": 0, "magnetic_order": "none"}, "notes_on_the_results": {"notes": ["Aligned by the mean electrostatic potential, HSE06's valence-band top lies 0.52 eV below r²SCAN's, and its conduction-band bottom 0.09 eV above r²SCAN's, whose gap is 0.79 eV with the supercell's settings. Unless it is said below, a deep level stays put while those edges move, so its depth changes by that edge's shift.", "The defect is neutral at every Fermi level, with no level in the gap.", "At a charge of 0, it has 4 S at 2.22 to 2.43 Å, where Na had 8 S at 2.91 to 3.41 Å and 2 Cu at 3.40 Å (of which 2 Cu are now 4.01 to 5.41 Å away and 5 S are now 4.29 to 5.74 Å away), and lies 2.7 Å off the site.", "At a charge of 0 it has moved so far that it is really an interstitial beside a vacancy. An electron that might trap itself beside it wasn't sought. Only the nearest neighbours are listed, so longer bonds may be left out."], "on_the_method": {"known_error": "This sort of defect wasn't checked systematically, but donors' levels deeper than 0.1 eV were 0.4 eV from measured ones on average, and anion vacancies' 0.6 eV; formation energies were 0.5 eV off for Schottky and Frenkel pairs, nearly all in halides, and a like calculation of neutral oxygen vacancies was 0.8 eV off."}}, "run_times": {"this_property": ["Our DFT code, r²SCAN single point (12 atoms, 48 k-points): 5 s on 4 vCPUs (AMD EPYC).", "Our DFT code, HSE06 single point with band energies (12 atoms, 96 k-points, bands at 1 k-point): 95 s on 16 vCPUs (AMD EPYC).", "Our DFT code, r²SCAN single point with band energies (12 atoms, 96 k-points, bands at 4 k-points): 12 s on 4 vCPUs (AMD EPYC).", "Our DFT code, r²SCAN DFPT Γ-point phonons, permittivity and Born charges with their ground state (12 atoms, 120 k-points, 675-point k-mesh for the density and further k-points of its own for the field's response): 2.2 min on 16 vCPUs (AMD EPYC).", "pydefect, finite-size charge corrections, 13 runs: 2 to 4 s each on 4 vCPUs (AMD EPYC), summing to 41 s.", "Its runs, timed or not, include those on the perfect crystal, and any on an element, but not those behind its hull of competing phases."]}}